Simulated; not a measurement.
{"material": "amorphous Zr₃₅Al₂₇Ti₂₁Si₁₇ oxide", "family": "optical oxide films and glasses", "design": {"base": "Zr", "second": "Al", "second_percent": 27, "third": "Si", "third_percent": 17, "fourth": "Ti", "fourth_percent": 21}, "nominal_atomic_percent": {"Al": 9.42, "O": 65.1, "Si": 5.93, "Ti": 7.33, "Zr": 12.22}, "method": "One cell of this glass, which learned potentials quenched from the melt and DFT then relaxed. One cell's values scatter about the glass's. Springs kept the hot anions from pairing. So fast a quench leaves more disorder than a real glass has, and the composition may really crystallise or unmix. VASP then calculated the cells in r²SCAN+rVV10 at one k-point, without spin. A cell counts as relaxed if no force is over 0.15 eV/Å. A learned potential proposes how the ions follow a strain or a field, and directions in which it slides are pinned. That can leave one cell's modulus a fifth too high. The moduli are Voigt's averages, an upper bound. Neighbours are counted within 1.32 times the cation's usual distance to its three nearest anions, and their means are over the cations. The mean bond length averages each kind of bond's median. The formation energy is from the elements' crystals and molecules, whose runs had their own cutoff and k-meshes, with no correction. The electrons' responses are plain r²SCAN's. The spectrum is of independent electrons on a finer mesh, with the empty bands raised by HSE06's shift. Tauc's line is fitted where α is 30,000 to 200,000 per cm, and no gap is given where it ends well below the cells' lowest transitions. The index is at 633 nm, from ε∞ in a finite field, with that spectrum's dispersion.", "check_against_measurements": {"summary": "Against measurements on dense films and bulk glasses of oxides and oxynitrides, this method's mean error, and its root-mean-square error in a change, were: density 1% low and 5% (45 cases); Young's modulus 18% low and 21% (29 cases); index 1% high and 3% (34 cases); dielectric constant κ 3% low and 37% (76 cases); Tauc gap 13% low and 23% (31 cases, and 1 with no value). Over amorphous materials of all sorts, they were 1% high and 2% for 50 bond lengths, and 1% high and 13% for 53 coordination numbers. No formation energy or thermal conductivity was compared.", "properties": {"density": {"bar": "met", "least_change_taken_as_resolved": "12%"}, "Young's modulus": {"bar": "missed, with an error in a change of 21% (23% among films), against a bar of 11% and 64% for predicting no change", "least_change_taken_as_resolved": "26%"}, "refractive index": {"bar": "missed, with an error in a change of 4.1% among films, against a bar of 3.5% and 19% for predicting no change", "least_change_taken_as_resolved": "7%"}, "dielectric constant κ": {"bar": "missed, with an error in a change of 37% (45% among films), against a bar of 15% and 90% for predicting no change", "least_change_taken_as_resolved": "57%"}, "Tauc gap": {"bar": "missed, with an error in a change of 23%, against a bar of 9% and 39% for predicting no change", "least_change_taken_as_resolved": "26%"}, "mean bond length": {"bar": "missed, with an error in a change of 2.7% among films, against a bar of 2% and 22% for predicting no change", "least_change_taken_as_resolved": "4%"}, "mean coordination number": {"bar": "missed, with an error in a change of 13% (15% among films), against a bar of 10% and 69% for predicting no change", "least_change_taken_as_resolved": "17%"}}}, "known_limit": "In the comparison with measurements, five of nine films with much La or Zr had a calculated κ of 1.6 to 1.8 times the measured one, though two of LaLuO₃ had a third too little. So a rise in κ that comes from adding either may not be real.", "atoms_in_the_cell": {"Al": 8, "O": 64, "Si": 6, "Ti": 8, "Zr": 12}, "density_g_per_cm3": 4.051, "mean_coordination": 5.294, "mean_bond_length_angstrom": 1.955, "formation_energy_ev_per_atom": -3.325, "static_dielectric_constant": 15.783, "refractive_index": 1.991, "tauc_gap_ev": 4.331, "electronic_dielectric_constant": 3.83, "hse06_gap_between_levels_at_gamma_ev": 4.392, "failures": ["It gave no elastic constants. They came out unstable, which this method's noise can cause."], "structure_from_the_learned_potential": {"cubic_cell_side_angstrom": 10.572, "positions_angstrom": {"Al": [[1.863, 0.723, 5.045], [7.294, 2.117, 6.262], [6.359, 3.024, 1.678], [3.881, 0.43, 7.551], [6.159, 9.667, 6.309], [3.033, 4.616, 8.331], [1.691, 10.318, 10.052], [6.63, 5.969, 2.701]], "O": [[10.498, 2.788, 7.674], [2.482, 1.478, 0.681], [10.346, 8.739, 7.282], [6.19, 6.942, 7.368], [9.308, 3.562, 9.773], [4.824, 4.609, 7.979], [1.127, 6.366, 6.044], [4.243, 8.706, 2.136], [10.121, 7.771, 2.052], [5.818, 3.226, 5.82], [2.901, 3.798, 1.87], [2.313, 0.077, 8.264], [2.662, 6.307, 8.641], [8.257, 2.417, 4.636], [7.764, 9.198, 6.92], [9.922, 0.908, 3.219], [8.763, 9.791, 1.195], [6.12, 0.809, 5.905], [2.706, 1.654, 3.428], [7.671, 4.579, 3.011], [7.583, 10.537, 3.789], [3.393, 0.914, 5.912], [9.078, 6.616, 6.802], [2.663, 5.977, 3.456], [3.237, 3.633, 9.758], [1.049, 7.753, 4.018], [4.818, 0.394, 3.292], [8.735, 1.008, 6.909], [3.375, 3.794, 4.564], [7.361, 8.774, 9.911], [3.929, 6.362, 6.126], [7.663, 1.935, 2.058], [1.284, 9.819, 1.231], [7.801, 4.815, 5.791], [9.63, 7.551, 9.618], [10.277, 4.296, 5.839], [1.105, 2.345, 5.158], [1.193, 6.263, 0.632], [6.132, 10.128, 1.022], [4.967, 2.501, 0.576], [7.647, 0.91, 9.832], [5.286, 5.432, 1.665], [0.803, 10.531, 6.282], [0.106, 0.509, 9.607], [2.221, 3.827, 7.042], [2.509, 8.517, 6.629], [6.937, 3.846, 0.179], [4.809, 7.513, 9.781], [8.751, 5.636, 0.959], [0.191, 5.433, 8.576], [4.823, 1.585, 8.405], [5.694, 8.679, 4.963], [0.326, 4.197, 3.154], [9.536, 8.993, 4.725], [7.48, 3.023, 7.876], [7.875, 5.582, 9.038], [5.294, 3.209, 3.072], [4.877, 9.508, 7.549], [7.03, 7.61, 2.236], [5.547, 5.796, 4.139], [1.789, 10.081, 3.744], [3.492, 9.908, 10.558], [9.535, 6.188, 4.072], [1.461, 8.655, 9.08]], "Si": [[8.283, 4.659, 10.363], [0.853, 3.299, 6.455], [8.36, 1.321, 3.365], [1.383, 9.398, 7.51], [7.535, 10.211, 0.206], [3.341, 2.841, 0.574]], "Ti": [[1.942, 3.308, 3.568], [10.153, 7.255, 5.377], [9.452, 10.003, 6.256], [4.246, 4.88, 3.003], [0.933, 6.784, 9.496], [4.827, 8.839, 0.383], [8.848, 4.368, 4.361], [2.444, 7.077, 5.197]], "Zr": [[5.67, 3.11, 9.086], [6.09, 9.347, 3.201], [8.032, 7.621, 8.194], [4.682, 1.973, 4.63], [9.327, 1.645, 8.923], [5.735, 5.249, 6.117], [3.058, 10.555, 2.139], [0.744, 6.15, 2.59], [8.649, 7.678, 0.794], [0.019, 9.618, 2.796], [4.202, 7.54, 7.865], [9.214, 4.603, 7.643]]}}, "structure_relaxed_by_dft": {"cubic_cell_side_angstrom": 10.576, "positions_angstrom": {"Al": [[1.861, 0.718, 5.038], [7.284, 2.125, 6.271], [6.367, 3.034, 1.69], [3.877, 0.443, 7.552], [6.154, 9.675, 6.31], [3.039, 4.616, 8.325], [1.7, 10.346, 10.07], [6.636, 5.96, 2.714]], "O": [[10.488, 2.794, 7.662], [2.494, 1.462, 0.66], [10.31, 8.803, 7.345], [6.198, 6.949, 7.375], [9.317, 3.568, 9.777], [4.826, 4.616, 7.974], [1.118, 6.378, 6.061], [4.242, 8.695, 2.151], [10.127, 7.777, 2.051], [5.825, 3.236, 5.804], [2.904, 3.783, 1.863], [2.311, 0.09, 8.276], [2.669, 6.31, 8.624], [8.258, 2.412, 4.652], [7.757, 9.203, 6.905], [9.93, 0.905, 3.241], [8.759, 9.793, 1.216], [6.12, 0.81, 5.899], [2.703, 1.641, 3.43], [7.661, 4.552, 3.002], [7.601, 10.52, 3.814], [3.391, 0.914, 5.909], [9.102, 6.626, 6.806], [2.66, 5.97, 3.434], [3.252, 3.64, 9.757], [1.039, 7.729, 4.017], [4.832, 0.392, 3.287], [8.719, 1.017, 6.917], [3.371, 3.804, 4.559], [7.389, 8.779, 9.909], [3.93, 6.379, 6.121], [7.654, 1.922, 2.076], [1.279, 9.836, 1.24], [7.805, 4.833, 5.785], [9.65, 7.54, 9.629], [10.28, 4.309, 5.825], [1.105, 2.342, 5.156], [1.227, 6.269, 0.612], [6.129, 10.114, 1.027], [4.975, 2.503, 0.577], [7.644, 0.916, 9.84], [5.296, 5.433, 1.664], [0.799, 10.533, 6.276], [0.104, 0.506, 9.604], [2.218, 3.824, 7.042], [2.484, 8.524, 6.629], [6.95, 3.853, 0.19], [4.815, 7.509, 9.783], [8.782, 5.638, 0.978], [0.197, 5.429, 8.573], [4.832, 1.606, 8.384], [5.688, 8.678, 4.968], [0.352, 4.201, 3.141], [9.55, 8.971, 4.74], [7.484, 3.046, 7.869], [7.895, 5.6, 9.055], [5.287, 3.214, 3.07], [4.866, 9.521, 7.545], [7.039, 7.599, 2.252], [5.549, 5.788, 4.138], [1.8, 10.057, 3.758], [3.493, 9.899, 10.567], [9.521, 6.17, 4.042], [1.468, 8.661, 9.09]], "Si": [[8.298, 4.667, 10.379], [0.848, 3.303, 6.447], [8.36, 1.31, 3.381], [1.368, 9.418, 7.528], [7.537, 10.215, 0.213], [3.346, 2.834, 0.569]], "Ti": [[1.946, 3.302, 3.565], [10.142, 7.236, 5.342], [9.448, 10.032, 6.26], [4.237, 4.897, 2.998], [0.941, 6.787, 9.481], [4.818, 8.824, 0.395], [8.837, 4.363, 4.362], [2.431, 7.092, 5.212]], "Zr": [[5.665, 3.122, 9.109], [6.098, 9.336, 3.209], [8.054, 7.641, 8.185], [4.686, 1.973, 4.629], [9.325, 1.655, 8.934], [5.737, 5.26, 6.124], [3.062, 10.546, 2.15], [0.746, 6.14, 2.554], [8.652, 7.679, 0.792], [0.02, 9.612, 2.806], [4.205, 7.547, 7.873], [9.209, 4.611, 7.641]]}}, "run_times": ["melt and quench on the learned potential PET-MAD-S 1.6 (with VASP's single points, to correct its pressure), 6 runs (98 to 103 atoms): 4,514 to 8,905 s each on 4 vCPUs (AMD EPYC, Intel Xeon).", "r²SCAN+rVV10 relaxation in VASP, 6 runs (98 to 103 atoms): 299 to 785 s each on 16 vCPUs (AMD EPYC, Intel Xeon).", "r²SCAN response to a field in VASP, 4 runs (98 to 103 atoms): 1,020 to 2,819 s each on 16 vCPUs (AMD EPYC, Intel Xeon).", "r²SCAN+rVV10 force constants in VASP, 4 runs (98 to 103 atoms): 496 to 1,203 s each on 16 vCPUs (AMD EPYC).", "r²SCAN+rVV10 elastic constants in VASP, 5 runs (100 to 103 atoms): 796 to 1,546 s each on 16 vCPUs (AMD EPYC, Intel Xeon).", "HSE06 levels in VASP, 4 runs (98 to 103 atoms): 171 to 316 s each on 16 vCPUs (AMD EPYC, Intel Xeon).", "r²SCAN optical spectrum in VASP, 4 runs (98 to 103 atoms): 621 to 1,185 s each on 16 vCPUs (AMD EPYC, Intel Xeon).", "r²SCAN+rVV10 elastic constants in VASP, with no result: 900 s on 16 vCPUs (Intel Xeon)."]}